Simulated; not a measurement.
{"formula": "Cu3TaS4", "space_group": "P-43m", "property": "refractive index and optical absorption", "method": {"name": "r²SCAN by independent particles, moved to HSE06's gap, without excitons, local fields, phonons or spin–orbit coupling", "program": "dft", "known_error": "In our tests on 54 crystals with direct gaps over 1.2 eV, it missed the refractive index measured below the gap by 3% on average, while Abbe numbers were about a quarter too high, and absorption near the edge was often only half the measured."}, "notes": ["The onsets share the error of HSE06's gap. In our tests on nine compounds of Cu with an early transition metal, HSE06 was usually too wide, by 0.3 eV on average, and in two such oxides of Ag it was within 0.25.", "The remaining notes are on the crystal's structure and ground state.", "r²SCAN puts Cu's and Ag's filled d levels too high, so such a compound's gap is typically 0.6 to 1.1 eV too narrow, and can close."], "caution": "Some of these results are doubtful; see the notes after them.", "values": {"refractive_index_at_long_wavelengths": 2.46, "electronic_permittivity": 6.06, "refractive_index_at_589_nm": 2.62, "abbe_number": 12, "onset_of_direct_absorption_at_1_per_μm_eV": 3.46, "onset_above_band_gap_eV": 0.53, "onset_of_direct_absorption_at_10_per_μm_eV": 3.55, "direct_absorption_at_589_nm_per_μm": 0, "efficiency_of_an_ideal_solar_cell_0.5_μm_thick_by_direct_absorption_percent": 1.2}, "measured": ["The measured optical gap is 2.7 eV, at an unstated temperature, by optical absorption, taken here to be of the form with space group P-43m (quoted by Kehoe et al., Journal of Materials Chemistry C, 2015).", "A measured optical gap includes the effect of vibrations, which usually narrow it, by as much as 1 eV in the widest gaps. The exciton's binding lowers it too, and only some calculations include that. It can lie above a calculated one where the gap is indirect or forbidden, or where it is read from a Tauc plot, which depends on the kind of transition that is assumed.", "Measured on TaCu3S4 (P-43m): refractive index 2.45 (film, at 477 nm, optical interference fringes).", "Measured on TaCu3S4 (P-43m): refractive index 2.19 (film, at 852 nm, optical interference fringes)."], "structure": {"cell": {"a": 5.493}, "sites": [["Cu", "3c", 0, 0.5, 0.5], ["Ta", "1b", 0.5, 0.5, 0.5], ["S", "4e", 0.2576, 0.2576, 0.2576]], "relaxed_in": "r²SCAN", "starting_structure": "a calculated one from the Materials Project"}, "ground_state": {"method": "r²SCAN", "program": "dft", "energy_above_hull_meV_per_atom": 0, "magnetic_order": "none"}, "notes_on_the_results": {"notes": ["Every transition is moved up by 0.90 eV, which makes the least direct gap 3.44 eV, as in HSE06. The band gap in HSE06 is 2.93 eV, and without phonons nothing is absorbed between the two.", "The transition across r²SCAN's least direct gap, at X, is weak: its Kane energy 2|p|²/m is 0.02 eV, as a mean over polarisations. That is summed over the 2 transitions within about 0.03 eV of the lowest. The first transition at that point whose mean Kane energy is 1 eV or more lies 0.67 eV higher.", "Up to 10 eV, the mean ε₂, smoothed, has peaks of 12 at 4.9 eV, 6.0 at 5.6 eV, 8.5 at 7.6 eV and 6.2 at 8.6 eV.", "Sunlight (AM1.5G) offers 2.3 mA/cm² above the band gap of 2.93 eV, of which a film 500 nm thick on a mirror, with no reflection at its front, absorbs 0.5. With only the radiative loss of a perfect absorber with that gap, a film's efficiency would be 1.2%. That counts only direct absorption. With so indirect a gap a real film also absorbs with a phonon's help, as silicon does, and could be far more efficient."]}, "run_times": {"this_property": ["HSE06 single point with band energies (8 atoms, 54 k-points, bands at 4 k-points): 79 s on 16 vCPUs (Intel Xeon).", "r²SCAN single point with independent-particle optics, 2 runs (8 atoms, 5×5×5 k-mesh): 6 s (1 k-point for the optics, 21 empty bands) and 41 s (38 empty bands) on 4 vCPUs (AMD EPYC).", "Together these used 24 vCPU-minutes."]}}